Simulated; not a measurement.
{"formula": "Li8Sb2Po", "space_group": "Immm", "property": "spin–orbit splittings at the band edges", "method": {"name": "r²SCAN with spin–orbit coupling", "program": "dft", "known_error": "In our tests on 11 semiconductors with no atom heavier than tellurium, r²SCAN's split-off energies were typically 5% under the measured ones (in Carrier and Wei, arXiv:cond-mat/0403409), while its gaps are usually too narrow, and its spin splittings have had only one test against measurement (Sakano et al., arXiv:1205.3005)."}, "notes": ["The bands, and so the gap, were made self-consistent with spin–orbit coupling, with no atom moved.", "The crystal has an inversion, which with time reversal keeps every level twofold, so no band's spins are split.", "Coordinates of k are in the reciprocal axes of the conventional cell.", "The remaining notes are on the crystal's structure and ground state.", "Nearly all the compounds of Po from which the hull is built are copies of like elements' compounds, so a missing competing phase is likelier than usual.", "Without spin–orbit coupling, the gap in r²SCAN of a compound of Pb, Bi or Po can be far wider than the real one, as it is in PbTe and Bi₂Te₃.", "With spin–orbit coupling a gap in r²SCAN is usually too narrow, so it needn't be nearer the real one than the gap without."], "structure": {"cell": {"a": 4.657, "b": 6.612, "c": 14.085}, "sites": [["Li", "4g", 0, 0.2867, 0], ["Li", "4i", 0, 0, 0.1801], ["Li", "8l", 0, 0.2318, 0.3393], ["Sb", "4j", 0.5, 0, 0.3232], ["Po", "2b", 0, 0.5, 0.5]], "relaxed_in": "r²SCAN", "starting_structure": "a guess, made by putting other elements into another crystal's structure, with its cell estimated from like compounds, by learned potentials and a fit to DFT's volumes"}, "values": {"r²SCAN_gap_without_the_coupling_eV": 1.32, "r²SCAN_gap_with_the_coupling_eV": 1.08, "valence_top_at": "Γ", "conduction_bottom_at": "zone-boundary point k = (0, 0, 1)", "valence_spin_splitting_meV": 0, "valence_spin_splitting_coefficient_α_eV_Å": 0, "conduction_spin_splitting_meV": 0, "conduction_spin_splitting_coefficient_α_eV_Å": 0}, "ground_state": {"method": "r²SCAN", "program": "dft", "energy_above_hull_meV_per_atom": 19, "magnetic_order": "none"}, "notes_on_the_results": {"notes": ["Without the coupling, neither edge is a threefold level that lies clear of the other bands, so no split-off energy is given."]}, "run_times": {"this_property": ["r²SCAN+SOC single point with band energies (11 atoms, 48 k-points, with a search for the band edges over many further k-points): 94 s on 16 vCPUs (Intel Xeon)."]}}